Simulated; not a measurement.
{"formula": "C16H16BeN2O3", "space_group": "P-1", "property": "effective masses", "method": {"name": "r²SCAN+rVV10 without spin–orbit coupling or phonons, as the bare bands' conductivity masses, averaged over each edge's carriers at 300 K", "program": "The DFT code and BoltzTraP2 26.3.1"}, "notes": ["A carrier's mass is the harmonic mean over directions.", "The distance to the next band is the least at one k-point, among the states within 0.1 eV of the edge.", "A density-of-states mass gives the effective density of states at 300 K, and can lie under the conductivity mass where a band isn't parabolic.", "Values are capped at 50 mₑ. A heavier mass is only rough, and the interpolation's noise can make it far too light.", "Coordinates of k are in the reciprocal axes of the conventional cell.", "The remaining notes are on the crystal's structure and ground state.", "In a crystal of molecules, the gap in r²SCAN+rVV10 was typically 35 to 45% narrower than by G₀W₀ in our tests."], "values": {"electron_mass_mₑ": 4.4, "electron_masses_by_direction_mₑ": {"at 13° from [1−10]": 3.5, "at 15° from [10−1]": 4.1, "at 23° from [111]": 7.1}, "electron_density_of_states_mass_mₑ": 3.7, "effective_density_of_conduction_states_at_300_K_per_cm3": 1.8e+20, "conduction_bottom_at": "zone-boundary point k = (0, 0.5, 0)", "distance_to_the_next_conduction_band_eV": 0.17, "hole_mass_mₑ": 11, "hole_masses_by_direction_mₑ": {"at 3° from b": 4.4, "at 20° from [111]": 25, "at 18° from [10−1]": "over 50"}, "hole_density_of_states_mass_mₑ": 10, "effective_density_of_valence_states_at_300_K_per_cm3": 8.5e+20, "valence_top_at": "zone-boundary point k = (0, 0.5, −0.5)", "distance_to_the_next_valence_band_eV": 0.01}, "structure": {"cell": {"a": 8.492, "b": 8.662, "c": 10.013, "alpha": 107.33, "beta": 92.21, "gamma": 96.75}, "sites": [["N", "2i", 0.0182, 0.2656, 0.4876], ["N", "2i", 0.2104, 0.0127, 0.4808], ["H", "2i", -0.0013, 0.6422, 0.2967], ["H", "2i", 0.011, 0.9326, 0.3419], ["H", "2i", 0.0719, 0.6764, 0.0683], ["H", "2i", 0.1643, 0.6601, 0.6095], ["H", "2i", 0.1854, 0.6564, 0.8389], ["H", "2i", 0.1777, 0.6593, 0.3983], ["H", "2i", 0.1866, 0.8665, 0.2728], ["H", "2i", 0.2018, 0.25, 0.8971], ["H", "2i", 0.3169, 0.8503, 0.5593], ["H", "2i", 0.3289, 0.5873, 0.0167], ["H", "2i", 0.3619, 0.2051, 0.0887], ["H", "2i", 0.3508, 0.8842, 0.0375], ["H", "2i", 0.3919, 0.525, 0.6106], ["H", "2i", 0.4763, 0.9163, 0.7656], ["H", "2i", 0.4811, 0.4934, 0.1837], ["H", "2i", 0.4753, 0.3281, 0.3742], ["Be", "2i", 0.2072, 0.2105, 0.4814], ["C", "2i", -0.0031, 0.3012, 0.0156], ["C", "2i", 0.0235, 0.2863, 0.2529], ["C", "2i", 0.0468, 0.7, 0.6174], ["C", "2i", 0.0658, 0.6867, 0.8573], ["C", "2i", 0.0731, 0.7196, 0.3896], ["C", "2i", 0.1186, 0.8846, 0.3656], ["C", "2i", 0.1513, 0.2609, 0.9969], ["C", "2i", 0.1813, 0.2483, 0.2349], ["C", "2i", 0.2423, 0.2353, 0.1039], ["C", "2i", 0.3043, 0.9768, 0.5685], ["C", "2i", 0.3994, 0.0978, 0.6816], ["C", "2i", 0.4054, 0.6767, 0.1004], ["C", "2i", 0.4071, 0.2673, 0.6968], ["C", "2i", 0.4176, 0.8429, 0.1117], ["C", "2i", 0.4864, 0.0461, 0.779], ["C", "2i", 0.4904, 0.6223, 0.194], ["O", "2i", 0.2684, 0.2282, 0.3375], ["O", "2i", 0.3213, 0.3212, 0.6129], ["O", "2i", 0.4099, 0.6406, 0.6173]], "relaxed_in": "r²SCAN+rVV10", "starting_structure": "a measured one from the Crystallography Open Database"}, "ground_state": {"method": "r²SCAN+rVV10", "program": "dft", "energy_above_hull_meV_per_atom": 178, "magnetic_order": "none"}, "notes_on_the_results": {"notes": ["Holes, whose edge lies at the zone-boundary point k = (0, 0.5, −0.5): 4.43 mₑ at 3° from b, 25.4 at 20° from [111] and 55 at 18° from [10−1], with a harmonic mean of 10.6. Their density-of-states mass, with all bands and valleys, is 10.5 mₑ. At the edge's own wavevector, the next band lies 0.06 eV lower. Among the states within 0.1 eV of the edge, that vertical distance falls to about 0.01 eV."], "on_the_method": {"known_error": "We have no test on crystals of molecules or on bands as narrow as its electrons' and holes', whose masses depend strongly on the functional, and whose real carriers often hop as small polarons."}}, "run_times": {"this_property": ["r²SCAN+rVV10 single point with band energies, 6 runs (76 atoms, 18 k-points): from 17 s (bands at 1 k-point) to 2.9 min (bands at 320 k-points) on 16 vCPUs (Intel Xeon), summing to 6.3 min.", "BoltzTraP2, band interpolation and Boltzmann transport (76 atoms, 7 bands, 299 irreducible k-points): 4 s on 4 vCPUs (AMD EPYC).", "Together these used 1.7 vCPU-hours."]}}